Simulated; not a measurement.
{"formula": "SrCeZn4", "space_group": "Imm2", "property": "electric field gradients and quadrupole couplings", "method": {"name": "r²SCAN", "program": "dft", "known_error": "In our tests on 74 crystals, none a known magnet or with a U, 83 quadrupole couplings lay typically 10% from the measured ones, but small ones can be far off, and in four salts with nearly degenerate d orbitals Fe's Mössbauer splittings were mostly 1.6 to 3 times too large."}, "notes": ["The gradients are for atoms at rest. Vzz is the tensor's principal value of largest size. A coupling is the size of eQVzz/h, for the isotope's tabulated quadrupole moment Q (Stone, IAEA, INDC(NDS)-0833, 2021). A site's number counts its element's sites in the structure's order.", "Spin–orbit coupling is left out, which can move the gradients at and beside Ce. In our tests it moved some heavy elements' by next to nothing, and Bi's in Bi₂Se₃ by over half.", "The gradients are those of the magnetic state, whose order, uneven filling of the orbitals or slight distortion can give a site a gradient or an asymmetry that the structure's symmetry forbids. Where it makes a site's atoms differ, the largest is given. An NQR line leaves out the hyperfine field of that order, which would split it.", "The remaining notes are on the crystal's structure and ground state.", "r²SCAN leaves the 4f electron of trivalent Ce at the Fermi level, which can make an insulator a metal. A partly filled 4f shell has several states in r²SCAN, and a calculation can end in one that is up to 0.1 eV per atom above the lowest.", "r²SCAN can give a metal moments that are too large, or that the real one lacks, and can choose the wrong order."], "caution": "Some of these results are doubtful; see the notes after them.", "values": {"sites": {"Sr": {"Vzz_1e21_V_per_m2": -3.06, "asymmetry": 0.22, "isotope": "87Sr", "quadrupole_coupling_size_MHz": 22.6, "highest_NQR_line_MHz": 3.75}, "Ce": {"Vzz_1e21_V_per_m2": null}, "Zn1": {"Vzz_1e21_V_per_m2": 2.6, "asymmetry": 0.37, "Vzz_axis": "towards a neighbouring Zn", "isotope": "67Zn", "quadrupole_coupling_size_MHz": 7.68, "highest_NQR_line_MHz": 2.25}, "Zn2": {"Vzz_1e21_V_per_m2": 6.18, "asymmetry": 0.23, "Vzz_axis": "at 81° to its shortest bond (to Zn)", "isotope": "67Zn", "quadrupole_coupling_size_MHz": 18.2, "highest_NQR_line_MHz": 5.42}}}, "structure": {"cell": {"a": 4.603, "b": 7.621, "c": 7.679}, "sites": [["Sr", "2a", 0, 0, 0], ["Ce", "2b", 0, 0.5, 0.0743], ["Zn", "4d", 0, 0.1867, 0.3751], ["Zn", "4d", 0, 0.2939, 0.7075]], "relaxed_in": "r²SCAN", "starting_structure": "a calculated one from the Open Quantum Materials Database"}, "ground_state": {"method": "r²SCAN", "program": "dft", "energy_above_hull_meV_per_atom": 12, "magnetic_order": "ferromagnetic", "kind_of_order_is_decided_in_this_method": false}, "notes_on_the_results": {"notes": ["In 10²¹ V/m², Vzz comes out as −5.86 (asymmetry 0.68) at Ce. That isn't given as a value, since the f shell may be partly filled, and this calculation can't be relied on for which of its orbitals are filled.", "At Sr, a coarser mesh of k-points may change the gradient by up to a quarter, or by 0.04 × 10²¹ V/m² where it is small."]}, "run_times": {"this_property": ["r²SCAN single point with electric field gradients, 2 runs (12 atoms, spin-polarised): 8.4 min (384 k-points) and 14 min (720 k-points) on 16 vCPUs (Intel Xeon)."]}}